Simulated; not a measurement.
{"formula": "CsAgZnCl5", "space_group": "C2/c", "property": "relaxed structure and formation energy", "method": {"name": "r²SCAN+rVV10", "program": "dft"}, "notes": ["A learned potential took the relaxation's first steps, and DFT finished it. No distortion of lower symmetry was looked for, except any that an order of spins or orbitals brings, so the crystal may be unstable against one.", "The hull is built from a list of measured and predicted phases of these elements, in the same method. Most of those were relaxed by a learned potential and then loosely by DFT, which in a few left the potential's cell as it was.", "In our tests the cohesive energies of 22 transition metals missed by 0.4 eV per atom on average, and a compound carries its elements' errors in proportion.", "A label such as Cl1 counts that element's sites, in the structure's order.", "The formation energy is relative to bcc Cs, fcc Ag, hcp Zn and Cl₂ molecules.", "Our list of phases has no other structure of this formula, so none was compared.", "r²SCAN+rVV10 can choose the wrong magnetic order, or give one to a crystal that really has none."], "caution": "Some of these results are doubtful; see the notes after them.", "values": {"formation_energy_eV_per_atom": -1.358, "energy_above_hull_meV_per_atom": 59, "cohesive_energy_eV_per_atom": 2.88, "band_gap_eV": 0.36, "gap_is_direct": false, "least_direct_gap_eV": 0.4, "density_g_per_cm3": 3.49, "volume_Å3_per_atom": 28.77, "magnetic_order": "antiferromagnetic", "kind_of_order_is_decided_in_this_method": true, "net_moment_μB_per_formula_unit": 0.0, "dimensions_of_bonding": 3, "is_polar": false, "nearest_neighbours_Å": {"Zn–Cl": 2.24, "Ag–Cl": 2.39, "Cs–Cl": 3.39}, "neighbours": {"Cs": "9 Cl at 3.39 to 3.77 Å", "Ag": "6 Cl (2 at 2.39, 2 at 2.48 and 2 at 3.06 Å) [AgCl₆ octahedron, uneven bonds, angles 86 to 94°]", "Zn": "4 Cl (2 at 2.24 and 2 at 2.31 Å) [ZnCl₄ tetrahedron, angles 105 to 115°]", "Cl1": "2 Ag at 2.39 Å (140° apart) and 1 Cs at 3.45 Å", "Cl2": "1 Zn at 2.31 Å, 1 Ag at 2.48 Å (Zn–Cl–Ag 121°) and 2 Cs at 3.39 and 3.66 Å", "Cl3": "1 Zn at 2.24 Å, 1 Ag at 3.06 Å (Zn–Cl–Ag 141°) and 2 Cs at 3.43 and 3.77 Å"}, "lowest_mixture_of_other_formulas": [{"formula": "CsAgCl3", "space_group": "I4/mmm", "share_of_atoms": 0.625, "formation_energy_eV_per_atom": -1.413, "structure_is_from": "the Materials Project"}, {"formula": "ZnCl2", "space_group": "P4_2/nmc", "share_of_atoms": 0.375, "formation_energy_eV_per_atom": -1.424, "structure_is_from": "the Materials Project"}], "energy_above_that_mixture_meV_per_atom": 59}, "structure": {"cell": {"a": 9.203, "b": 11.835, "c": 8.988, "beta": 109.88}, "sites": [["Cs", "4e", 0, 0.3596, 0.25], ["Ag", "4a", 0, 0, 0], ["Zn", "4e", 0, 0.7031, 0.25], ["Cl", "4e", 0, 0.0685, 0.25], ["Cl", "8f", 0.1128, 0.1857, 0.6076], ["Cl", "8f", 0.1786, 0.3985, 0.9332]], "relaxed_in": "r²SCAN+rVV10", "before_relaxation": {"source": "a calculated one from the Alexandria database", "space_group": "C2/c", "cell": {"a": 9.676, "b": 12.134, "c": 9.112, "beta": 106.92}, "sites": [["Cs", "4e", 0, 0.3634, 0.25], ["Ag", "4a", 0, 0, 0], ["Zn", "4e", 0, 0.7094, 0.25], ["Cl", "4e", 0, 0.0716, 0.25], ["Cl", "8f", 0.1145, 0.1767, 0.6093], ["Cl", "8f", 0.1632, 0.3921, 0.9233]]}}, "notes_on_the_results": {"notes": ["Through its 6 Cl, Ag shares corners with 2 Ag (Ag–Cl–Ag 140°) and 4 Zn. Through its 4 Cl, Zn shares corners with 4 Ag. That count leaves out Cs.", "The band gap is indirect, from the zone-boundary point k = (0, 1, 0.5) to the zone-boundary point k = (0, 0, 0.5). The least direct gap lies at the zone-boundary point k = (0, 1, 0.5). Here k is in the reciprocal axes of the conventional cell.", "In r²SCAN+rVV10, a gap as narrow as this crystal's is often half the real one, or less."], "on_the_method": {"known_error": "On compounds with a large volume per atom in our tests, it missed measured formation enthalpies by 0.06 eV per atom and volumes by 1.7% on average. Its competing phases and elements may have used any of our builds. Put on one zero, their energies agreed within 0.13 meV per atom in nine of ten, but about one magnetic run in fifty ended in another state."}}, "run_times": {"relaxation_and_ground_state": ["The learned potential PET-MAD, first guess at the structure, which DFT may not use (16 atoms): 12 s on 4 vCPUs (AMD EPYC).", "r²SCAN+rVV10 single point, 14 runs: from 9 s (16 atoms, 3×3×3 k-mesh, spin-polarised) to 42 s (32 atoms, 24 k-points, spin-polarised, light settings) on 16 vCPUs, summing to 4.8 min.", "r²SCAN+rVV10 single point, 4 runs (16 atoms, light settings): from 17 s (42 k-points) to 30 s (48 k-points) on 4 vCPUs (Intel Xeon), summing to 1.7 min.", "r²SCAN+rVV10 relaxation, 2 runs (16 atoms): 19 s (45 k-points, 7 steps) and 21 s (100 k-points, 2 steps) on 16 vCPUs (Intel Xeon).", "r²SCAN+rVV10 single point with band energies, 2 runs (16 atoms, 100 k-points, spin-polarised): 57 s (bands at 180 k-points) and 58 s (bands at 76 k-points) on 16 vCPUs (Intel Xeon).", "Together these used 2.1 vCPU-hours."]}}